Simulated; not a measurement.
{"formula": "BaCuTeF", "space_group": "P4/nmm", "property": "relaxed structure and ground state", "method": {"name": "BLYP", "program": "dft", "in_general": "The crystal is relaxed with density functional theory in a plane-wave PAW code, using BLYP, a GGA functional, with spin. DFT starts from a learned potential's guess (PET-MAD or PET-OMat) where that lies near the starting structure, and from the starting structure too where the guess goes far. A few collinear magnetic orders are tried wherever a moment survives, and the relaxation keeps the starting symmetry unless such an order lowers it. All this is at 0 K, for perfectly ordered crystals, without zero-point energy, spin–orbit coupling, a Hubbard U or long-range dispersion forces.", "caveats": ["Spin–orbit coupling, which is left out, may narrow this gap. In our tests on 257 tellurides, pooled over methods from PBE and r²SCAN to hybrids and G₀W₀, it took 0.2 eV off the gap in the median, and up to 0.6."]}, "structure": {"origin_choice": 2, "cell": {"a": 4.529, "c": 9.776}, "sites": [["Ba", "2c", 0.25, 0.25, 0.3461], ["Cu", "2a", 0.75, 0.25, 0], ["Te", "2c", 0.25, 0.25, 0.8395], ["F", "2b", 0.75, 0.25, 0.5]], "relaxed_in": "BLYP", "starting_structure": "a calculated one from the Materials Project", "before_relaxation": {"space_group": "P4/nmm", "origin_choice": 2, "cell": {"a": 4.449, "c": 9.527}, "sites": [["Ba", "2c", 0.25, 0.25, 0.3412], ["Cu", "2a", 0.75, 0.25, 0], ["Te", "2c", 0.25, 0.25, 0.8409], ["F", "2b", 0.75, 0.25, 0.5]]}}, "values": {"volume_Å3_per_atom": 25.07, "density_g_per_cm3": 5.75, "formation_energy_eV_per_atom": -1.999, "band_gap_eV": 1.15, "least_direct_gap_eV": 1.15, "magnetic_order": "none"}, "notes_on_the_results": {"notes": ["Relaxed BaCuTeF: space group P4/nmm, 8 atoms in the primitive cell, 25.07 Å³ per atom, 5.75 g/cm³", "Neighbours: Ba has 4 F at 2.72 Å and 4 Te at 3.68 Å [BaF₄Te₄ square antiprism]. Cu has 4 Te at 2.76 Å and 4 Cu at 3.20 Å [CuTe₄ tetrahedron]. Te has 4 Cu at 2.76 Å and 4 Ba at 3.68 Å. F has 4 Ba at 2.72 Å.", "Formation energy: −1.999 eV per atom, from bcc Ba (space group Im-3m), fcc Cu (space group Fm-3m), trigonal Te (space group P3_121) and F₂ molecules.", "Magnetism: no moments survive from a start with parallel spins.", "Band gap (BLYP): 1.15 eV, direct, at Γ. Spin–orbit coupling, which is left out, may narrow this gap. In our tests on 257 tellurides, pooled over methods from PBE and r²SCAN to hybrids and G₀W₀, it took 0.2 eV off the gap in the median, and up to 0.6."]}, "run_times": {"this_calculation": ["BLYP single point, 2 runs (8 atoms): 8 s (75 k-points, spin-polarised) and 8 s (192 k-points) on 4 vCPUs (AMD EPYC).", "BLYP relaxation (8 atoms, 75 k-points, 6 steps): 10 s on 4 vCPUs (AMD EPYC).", "BLYP single point with band energies, 2 runs (8 atoms, 75 k-points): 5 s (bands at 3 k-points) and 8 s (bands at 58 k-points) on 4 vCPUs (AMD EPYC).", "Together these used 2.6 vCPU-minutes."]}}